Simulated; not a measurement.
{"formula": "WOF4", "space_group": "I4", "property": "point defect", "of": {"defect": "V on W's site"}, "method": {"name": "HSE06 supercell at one k-point, with the atoms held where r²SCAN+rVV10 left them after a search in PBEsol, and corrected for its size", "program": "VASP 6.6.1, with our DFT code for the band gap and the permittivities, and pydefect 0.10.1 for the correction", "known_error": "Twelve levels of V to Ni in five semiconductors, none an oxide or halide, lay 0.2 eV too near the valence band on average and up to 0.75."}, "notes": ["Charges from +1 to −1 were calculated, in a supercell of 60 atoms whose images lie 9.8 Å apart. There, at one mean-value k-point, away from Γ, VASP relaxed 14 defect structures with PBEsol, and then, with r²SCAN+rVV10, the best at each charge that the defect held. A relaxation stops, often at its first step in the second functional, once it is predicted to gain under 4 meV more in the first or 8 meV in the second, and that gain is counted. One that runs out of steps may have up to 50 meV left. The size correction (after Kumagai and Oba) uses a static permittivity of 4.0 to 5.6 by axis.", "Where V has a partly filled d or f shell, its levels are less sure, since its structures and spins come from semilocal functionals, and a hybrid too can misplace such a shell.", "Only the nearest neighbours are listed, so longer bonds may be left out.", "In such a compound of W, HSE06's gap may be too wide as well as too narrow, and the levels' depths err with it.", "The remaining notes are on the crystal's structure and ground state.", "In a wide-gap oxide of Ti, V, Nb, Ta, Mo or W, the gap in r²SCAN+rVV10 is typically 0 to 15% below the measured edge of absorption, by our tests.", "With spin–orbit coupling a gap in r²SCAN+rVV10 is usually too narrow, so it needn't be nearer the real one than the gap without."], "caution": "Some of these results are doubtful; see the notes after them.", "structure": {"cell": {"a": 6.317, "c": 3.955}, "sites": [["W", "2a", 0, 0, 0], ["O", "2a", 0, 0, 0.4346], ["F", "8c", 0.0857, 0.2746, 0.9186]], "relaxed_in": "r²SCAN+rVV10", "starting_structure": "a calculated one from the Materials Project"}, "values": {"host_band_gap_eV": 6.28, "stable_charges": [1, 0, -1], "transition_levels": [{"charges": "+1/0", "above_valence_band_eV": 1.45, "below_conduction_band_eV": 4.83}, {"charges": "0/-1", "above_valence_band_eV": 2.41, "below_conduction_band_eV": 3.87}]}, "ground_state": {"method": "r²SCAN+rVV10", "program": "our DFT code", "energy_above_hull_meV_per_atom": 0, "magnetic_order": "none"}, "notes_on_the_results": {"notes": ["VASP then ran HSE06 on three of the defect's structures and on the perfect cell, with the atoms held. Those are the states that were stable in r²SCAN or might become so, with any other spin that lay lowest in PBEsol but that neither of the two could hold, and the hybrid hasn't tested any other charge. The valence-band top is the perfect cell's highest level, moved by r²SCAN's step from its k-point to the true top, and the gap of 6.3 eV is HSE06's by our DFT code. These values leave out spin–orbit coupling, which narrows the ground state's gap by 0.13 eV.", "As the Fermi level rises through the gap, the defect's charge goes from +1 to 0, then −1. (+1/0) lies 1.45 eV above the valence-band top and 4.83 eV below the conduction-band bottom. (0/−1) lies 2.41 eV above the valence-band top and 3.87 eV below the conduction-band bottom.", "Counting from the valence-band top, the study from r²SCAN+rVV10's energies, in the same gap, has (+1/0) at 1.42 eV; (0/−1) at 2.48 eV.", "At a charge of −1, it has 1 O at 1.66 Å and 4 F at 1.78 Å, where W had 1 O at 1.72 Å and 4 F at 1.85 Å. At a charge of 0, with one unpaired electron and 69% of the atoms' spin on one O, it has 4 F at 1.76 Å and 2 O at 1.81 to 2.11 Å, where W had 2 O at 1.72 to 2.24 Å and 4 F at 1.85 Å. At a charge of +1, with two unpaired electrons and 88% of the atoms' spin on one O, it has 4 F at 1.76 Å and 2 O at 1.78 to 2.16 Å, where W had 1 O at 1.72 Å and 4 F at 1.85 Å, and lies 0.6 Å off the site.", "At a charge of +1, HSE06 leaves a force of 0.8 eV/Å, net of any in the perfect cell, on an atom, so that state might gain up to some tenths of an eV by relaxing."]}, "run_times": {"this_property": ["Our DFT code, r²SCAN single point, 2 runs (6 atoms): 5 s (108 k-points) and 9 s (500 k-points) on 4 vCPUs (AMD EPYC).", "Our DFT code, r²SCAN single point with band energies, 3 runs (6 atoms, 108 k-points): from 6 s (bands at 59 k-points) to 10 s (bands at 113 k-points) on 4 vCPUs (AMD EPYC), summing to 22 s.", "Our DFT code, HSE06 single point with band energies (6 atoms, 81 k-points, bands at 5 k-points): 18 s on 16 vCPUs (AMD EPYC).", "Our DFT code, r²SCAN single point with band energies (6 atoms, 360 k-points, bands at 4 k-points): 7 s on 4 vCPUs (AMD EPYC).", "Our DFT code, r²SCAN DFPT Γ-point phonons, permittivity and Born charges with their ground state (6 atoms, 108 k-points, further k-points of its own for the field's response): 46 s on 4 vCPUs (Intel Xeon Platinum 8223CL).", "pydefect, finite-size charge corrections, 14 runs: 1 to 4 s each on 4 vCPUs, summing to 35 s.", "Its runs, timed or not, include those on the perfect crystal, and the semilocal search for the defect's structures."]}}